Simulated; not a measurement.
{"formula": "Y2Au6In", "space_group": "C2/m", "property": "electric field gradients and quadrupole couplings", "method": {"name": "r²SCAN", "program": "dft", "known_error": "These runs use's own PAW data, which differ from the ground state's."}, "notes": ["The gradients are for atoms at rest. Vzz is the tensor's principal value of largest size. A coupling is the size of eQVzz/h, for the isotope's tabulated quadrupole moment Q (Stone, IAEA, INDC(NDS)-0833, 2021). A site's number counts its element's sites in the structure's order.", "Spin–orbit coupling is left out, which can move the gradients at and beside Au and In. In our tests it moved some heavy elements' by next to nothing, and Bi's in Bi₂Se₃ by over half."], "caution": "Some of these results are doubtful; see the notes after them.", "structure": {"cell": {"a": 5.22, "b": 15.708, "c": 5.142, "beta": 119.62}, "sites": [["Y", "4g", 0, 0.1602, 0], ["Au", "4i", 0.3531, 0, 0.1809], ["Au", "8j", 0.1626, 0.33, 0.3264], ["In", "2c", 0, 0, 0.5]], "relaxed_in": "r²SCAN", "starting_structure": "a calculated one from the Alexandria database"}, "values": {"sites": {"Y": {"Vzz_1e21_V_per_m2": -2.74, "asymmetry": 0.22}, "Au1": {"Vzz_1e21_V_per_m2": 11.5, "asymmetry": 0.41, "Vzz_axis": "along b", "isotope": "197Au", "quadrupole_coupling_size_MHz": 152, "highest_NQR_line_MHz": 78.0}, "Au2": {"Vzz_1e21_V_per_m2": -9.45, "asymmetry": 0.59, "Vzz_axis": "at 17° to its shortest bond (to Au)", "isotope": "197Au", "quadrupole_coupling_size_MHz": 125, "highest_NQR_line_MHz": 66.0}, "In": {"Vzz_1e21_V_per_m2": -2.48, "asymmetry": 0.81, "isotope": "115In", "quadrupole_coupling_size_MHz": 46.2, "highest_NQR_line_MHz": 7.27}}}, "ground_state": {"method": "r²SCAN", "program": "dft", "energy_above_hull_meV_per_atom": 61, "magnetic_order": "none"}, "notes_on_the_results": {"notes": ["By Löwdin's projections in the DFT code, Au1's d orbitals hold 9.69 electrons, and dxy + dx²−y² − (dxz + dyz)/2 − dz² is 0.00, with z along the axis of Vzz; Au2's d orbitals hold 9.66 electrons, and dxy + dx²−y² − (dxz + dyz)/2 − dz² is +0.01, with z along the axis of Vzz. These counts move charge from anions to cations, so they compare only between sites with like neighbours, and to about 0.03 electron. A positive imbalance makes Vzz more positive, but uneven p orbitals, which aren't counted, often outweigh it.", "The gradient at Au1 and Au2 is less sure than the known error says. Those of linear gold(I) were 11 to 38% too small, and those of square-planar gold(III) up to 1.9 mm/s off, most of all where the measured one is near zero.", "At Y and In, a coarser mesh of k-points may change the gradient by up to a quarter, or by 0.04 × 10²¹ V/m² where it is small.", "Where the asymmetry is near 1, Vzz's sign and axis say little."]}, "run_times": {"this_property": ["r²SCAN single point with electric field gradients (9 atoms, 2,187 k-points): 78 s on 16 vCPUs (Intel Xeon).", "r²SCAN single point with electric field gradients on a coarser k-mesh as a check (9 atoms, 1,029 k-points): 1.7 min on 4 vCPUs (Intel Xeon).", "r²SCAN single point (9 atoms, 480 k-points): 17 s on 16 vCPUs (AMD EPYC).", "Together these used 32 vCPU-minutes."]}}